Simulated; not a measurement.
{"formula": "FeAsS", "space_group": "P2_1/c", "property": "point defect", "of": {"defect": "As vacancy"}, "method": {"name": "DD-RSH-CAM supercell at one k-point, with the atoms held where r²SCAN left them after a search in PBEsol, and corrected for its size", "program": "VASP 6.6.1, with our DFT code for the band gap and the permittivities, and pydefect 0.10.1 for the correction"}, "notes": ["Charges from +3 to −3 were calculated, in a supercell of 72 atoms whose images lie 10.7 Å apart. There, at one mean-value k-point, away from Γ, VASP relaxed 25 defect structures with PBEsol, and then, with r²SCAN, the best at each charge that the defect held. A relaxation stops, often at its first step in the second functional, once it is predicted to gain under 4 meV more in the first or 8 meV in the second, and that gain is counted. One that runs out of steps may have up to 50 meV left. The size correction (after Kumagai and Oba) uses a static permittivity of 29 to 33 by axis."], "caution": "Some of these results are doubtful; see the notes after them.", "structure": {"cell": {"a": 5.697, "b": 5.643, "c": 5.714, "beta": 111.72}, "sites": [["Fe", "4e", 0.2126, 0.0087, 0.2038], ["As", "4e", 0.3527, 0.6304, 0.1288], ["S", "4e", 0.1523, 0.1304, 0.8225]], "relaxed_in": "r²SCAN", "starting_structure": "a measured one from the Crystallography Open Database"}, "values": {"stable_charges": null, "transition_levels": null}, "ground_state": {"method": "r²SCAN", "program": "our DFT code", "energy_above_hull_meV_per_atom": 5, "magnetic_order": "none"}, "notes_on_the_results": {"notes": ["VASP then ran DD-RSH-CAM on five of the defect's structures and on the perfect cell, with the atoms held. Those are the states that were stable in r²SCAN or might become so, and the hybrid hasn't tested any other charge. The valence-band top is the perfect cell's highest level, moved by r²SCAN's step from its k-point to the true top, and the gap of 0.7 eV is DD-RSH-CAM's by our DFT code. DD-RSH-CAM's share of exact exchange falls from 100% at short range to 5% at long range, which is the inverse of the crystal's electronic permittivity, and is half way between at 0.3 Å. Where a band edge is made of d levels whose shell isn't full, DD-RSH-CAM's gap can be far too wide: by 1 to 3 eV in the monoxides from MnO to NiO (Liu et al., 2020, J. Phys.: Condens. Matter 32, 015502). In our tests it is 0.7 eV too wide in TiO₂, whose shell is empty, and in LiCoO₂, whose cobalt has no moment, it is 6.5 eV where HSE06 gives 4.2.", "Its levels in DD-RSH-CAM aren't settled, since not every run finished soundly.", "Counting from the valence-band top, the study from r²SCAN's energies, in HSE06's gap of 1.3 eV, has (+1/0) at 0.44 eV; (0/−1) at 0.73 eV. That puts (+1/0) 0.84 eV and (0/−1) 0.55 eV below HSE06's conduction-band bottom.", "These further numbers aren't settled. A state at a charge of 0 isn't counted, since some of the charge is in a band. If it is counted, then by DD-RSH-CAM's own states, at +3 and 0, the charge is 0 throughout the gap. The energy of so spread an electron depends on the cell. At its one k-point, the perfect crystal's lowest empty level lies 0.29 eV above the conduction-band bottom, and the electron gains up to 0.09 eV by exchange with itself.", "The remaining notes are on the crystal's structure and ground state.", "At its size, the gap in r²SCAN is typically 20 to 40% too narrow, by our tests, and can be under half the real one."], "on_the_method": {"known_error": "This sort of defect wasn't checked systematically, but donors' levels deeper than 0.1 eV were 0.4 eV from measured ones on average, and anion vacancies' 0.2 eV."}}, "run_times": {"this_property": ["Our DFT code, r²SCAN DFPT permittivity and Born charges with their ground state (12 atoms, 150 k-points, further k-points of its own for the field's response): 33 s on 16 vCPUs (AMD EPYC).", "Our DFT code, RPA@r²SCAN dielectric matrix at one q-point with its ground state (12 atoms, 4 k-points, 712 empty bands, 150 eV screening cutoff): 17 s on 16 vCPUs (AMD EPYC).", "Our DFT code, DD-RSH-CAM single point, 2 runs (12 atoms, 96 k-points): 2.7 to 3.1 min each on 16 vCPUs (AMD EPYC).", "Our DFT code, DD-RSH-CAM's screened stand-in single point with band energies (12 atoms, 96 k-points, bands at 7 k-points): 4.7 min on 16 vCPUs (AMD EPYC).", "Our DFT code, r²SCAN single point (12 atoms, 48 k-points): 8 s on 4 vCPUs (AMD EPYC).", "Our DFT code, HSE06 single point with band energies (12 atoms, 96 k-points, bands at 7 k-points): 3.3 min on 16 vCPUs (AMD EPYC).", "Our DFT code, HSE06 single point (12 atoms, 96 k-points): 1.8 min on 16 vCPUs (AMD EPYC).", "Our DFT code, r²SCAN single point with band energies (12 atoms, 5×5×5 k-mesh, bands at 4 k-points): 16 s on 4 vCPUs (AMD EPYC).", "Our DFT code, r²SCAN DFPT Γ-point phonons, permittivity and Born charges with their ground state (12 atoms, 150 k-points, further k-points of its own for the field's response): 57 s on 16 vCPUs (AMD EPYC).", "pydefect, finite-size charge corrections, 31 runs: 2 to 4 s each on 4 vCPUs, summing to 76 s.", "Its runs, timed or not, include those on the perfect crystal, and the semilocal search for the defect's structures."]}}